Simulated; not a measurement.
{"formula": "Sc4O4Se3", "space_group": "Amm2", "property": "electronic permittivity and Born charges", "method": {"name": "HSE06 perturbation theory, with the ions held, on the structure from r²SCAN", "program": "dft", "known_error": "In our tests of HSE06 on 19 crystals without moments, the electronic permittivity was typically 2% from the measured one, and at worst 35% too low."}, "notes": ["Those differ slightly, which adds to the error of any difference between the runs, and can by itself fail a check."], "caution": "Some of these results are doubtful; see the notes after them.", "values": {"electronic_permittivity": null, "refractive_index": null, "principal_refractive_indices": null, "birefringence": null, "reflectance_below_the_gap": null, "electronic_polarisability_Å3_per_formula_unit": null, "electronic_permittivity_tensor": null, "born_charges_e": null}, "structure": {"cell": {"a": 8.048, "b": 3.58, "c": 11.667}, "sites": [["Sc", "2a", 0, 0, 0.0093], ["Sc", "2b", 0.5, 0, 0], ["Sc", "4c", 0.2411, 0, 0.3462], ["O", "2a", 0, 0, 0.4236], ["O", "2b", 0.5, 0, 0.4063], ["O", "4c", 0.246, 0, 0.9388], ["Se", "2a", 0, 0, 0.6968], ["Se", "4c", 0.3492, 0, 0.6712]], "relaxed_in": "r²SCAN", "starting_structure": "a calculated one, made by putting other elements into a structure from the Materials Project or the Crystallography Open Database and relaxing it with the learned potential PET-OMat"}, "ground_state": {"method": "r²SCAN", "program": "dft", "energy_above_hull_meV_per_atom": 49, "magnetic_order": "none"}, "notes_on_the_results": {"notes": ["The numbers that follow are only as calculated, and are too unsure to count as results. The response to a field didn't converge with the k-points of our usual mesh, and a run on a finer one gave no result.", "Electronic permittivity ε∞, with the ions held: 15.14 along a, 6.51 along b and 5.50 along c, with a mean of 9.05. Well below the gap and above the vibrations, the mean gives a refractive index of 3.008, and the birefringence is 1.545.", "Born charges in e, as means over directions, with their range over an element's sites: Sc +4.04 to +4.18, O −2.87 to −2.75, Se −4.00 to −0.59.", "Where the gap without exact exchange is narrow or closed, as it is here, HSE06's electronic permittivity can be far off.", "The structure's stability wasn't tested in HSE06. In r²SCAN a vibration at Γ is imaginary, at 25i cm⁻¹.", "The remaining notes are on the crystal's structure and ground state.", "At its size, the gap in r²SCAN is typically 20 to 40% too narrow, by our tests, and can be under half the real one."]}, "run_times": {"this_property": ["HSE06 single point (11 atoms, 48 k-points): 20 s on 16 vCPUs (AMD EPYC).", "HSE06 DFPT permittivity and Born charges with their ground state (11 atoms, 48 k-points): 16 min on 16 vCPUs (AMD EPYC).", "r²SCAN DFPT permittivity and Born charges with their ground state (11 atoms, 48 k-points): 69 s on 16 vCPUs (AMD EPYC).", "r²SCAN DFPT permittivity and Born charges with their ground state (11 atoms, 144 k-points, 864-point k-mesh for the density and further k-points of its own for the field's response): 9.8 min on 4 vCPUs (AMD EPYC).", "HSE06 DFPT permittivity and Born charges with their ground state, unfinished (11 atoms, 300 k-points): 10 h on 32 vCPUs (Intel Xeon).", "Together these used 325 vCPU-hours."]}}